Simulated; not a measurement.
{"formula": "ZnGa4Al15", "space_group": "P4/mmm", "property": "relaxed structure and formation energy", "method": {"name": "r²SCAN", "program": "dft", "known_error": "On alloys and other crystals with few anions or none in our tests, it missed measured formation enthalpies by 0.05 eV per atom and volumes by 1.5% on average. Its competing phases and elements may have used any of our builds. Put on one zero, their energies agreed within 0.13 meV per atom in nine of ten, but about one magnetic run in fifty ended in another state."}, "notes": ["A learned potential took the relaxation's first steps, and DFT finished it. No distortion of lower symmetry was looked for, except any that an order of spins or orbitals brings, so the crystal may be unstable against one.", "The hull is built from a list of measured and predicted phases of these elements, in the same method. Most of those were relaxed by a learned potential and then loosely by DFT, which in a few left the potential's cell as it was.", "The states at the Fermi level are averaged over about 0.1 eV.", "A label such as Ga1 counts that element's sites, in the structure's order.", "The formation energy is relative to hcp Zn, α-Ga and fcc Al.", "Our list of phases has no other structure of this formula, so none was compared."], "values": {"formation_energy_eV_per_atom": 0.051, "energy_above_hull_meV_per_atom": 51, "cohesive_energy_eV_per_atom": 3.28, "band_gap_eV": 0.0, "states_at_fermi_level_per_eV_per_atom": 0.35, "unenhanced_sommerfeld_coefficient_mJ_per_K2_per_mol_of_atoms": 0.81, "density_g_per_cm3": 3.88, "volume_Å3_per_atom": 16.02, "magnetic_order": "none", "dimensions_of_bonding": 3, "is_polar": false, "nearest_neighbours_Å": {"Al–Al": 2.8, "Zn–Al": 2.8, "Ga–Al": 2.83}, "neighbours": {"Zn": "12 Al (8 at 2.80 and 4 at 2.83 Å) [cuboctahedron]", "Ga1 and Ga2": "12 Al at 2.83 to 2.85 Å [cuboctahedron]", "Al1": "8 Al at 2.80 Å and 4 Zn at 2.83 Å [cuboctahedron]", "Al2, Al3, Al4 and Al6": "8 Al at 2.83 to 2.84 Å and 4 Ga at 2.83 to 2.84 Å [cuboctahedron]", "Al5": "2 Zn at 2.80 Å, 8 Al (2 at 2.80, 4 at 2.83 and 2 at 2.84 Å) and 2 Ga at 2.85 Å [cuboctahedron]"}, "shortest_distances_of_other_pairs_Å": {"Zn–Ga": 3.99}, "lowest_mixture_of_other_formulas": [{"formula": "Al", "share_of_atoms": 0.75}, {"formula": "Ga", "share_of_atoms": 0.2}, {"formula": "Zn", "share_of_atoms": 0.05}], "energy_above_that_mixture_meV_per_atom": 51}, "structure": {"cell": {"a": 4.001, "c": 20.024}, "sites": [["Zn", "1a", 0, 0, 0], ["Ga", "2g", 0, 0, 0.1992], ["Ga", "2g", 0, 0, 0.3996], ["Al", "1c", 0.5, 0.5, 0], ["Al", "2e", 0, 0.5, 0.5], ["Al", "2h", 0.5, 0.5, 0.1986], ["Al", "2h", 0.5, 0.5, 0.3994], ["Al", "4i", 0, 0.5, 0.098], ["Al", "4i", 0, 0.5, 0.2991]], "relaxed_in": "r²SCAN", "before_relaxation": {"source": "a calculated one from the Alexandria database", "space_group": "P4/mmm", "cell": {"a": 4.057, "c": 20.357}, "sites": [["Zn", "1a", 0, 0, 0], ["Ga", "2g", 0, 0, 0.1986], ["Ga", "2g", 0, 0, 0.3998], ["Al", "1c", 0.5, 0.5, 0], ["Al", "2e", 0, 0.5, 0.5], ["Al", "2h", 0.5, 0.5, 0.1977], ["Al", "2h", 0.5, 0.5, 0.3994], ["Al", "4i", 0, 0.5, 0.0982], ["Al", "4i", 0, 0.5, 0.2986]]}}, "notes_on_the_results": {"notes": ["The relaxed crystal is itself among the listed phases, one from Alexandria.", "No moments survive from a start with parallel spins."]}, "run_times": {"relaxation_and_ground_state": ["The learned potential PET-MAD, first guess at the structure, which DFT may not use (20 atoms): 19 s on 4 vCPUs (AMD EPYC).", "r²SCAN single point (20 atoms, 32 k-points, spin-polarised): 16 s on 4 vCPUs (AMD EPYC).", "r²SCAN relaxation (20 atoms, 128 k-points, 4 steps): 10 s on 16 vCPUs (AMD EPYC).", "r²SCAN single point (20 atoms, 676 k-points): 14 s on 16 vCPUs (AMD EPYC).", "r²SCAN single point, 2 runs (20 atoms, 98 k-points, light settings): 10 s and 17 s (spin-polarised) on 4 vCPUs (AMD EPYC).", "r²SCAN relaxation (20 atoms, 676 k-points, 5 steps): 18 s on 16 vCPUs (AMD EPYC).", "r²SCAN single point with band energies (20 atoms, 144 k-points, bands at 96 k-points): 9 s on 16 vCPUs (AMD EPYC).", "Together these used 18 vCPU-minutes."]}}